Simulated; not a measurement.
{"formula": "LaPtO3", "space_group": "C2/m", "property": "elastic stiffness", "method": {"name": "r²SCAN, from the stresses under strains of about 1% with the atoms relaxed, at 0 K", "program": "dft", "known_error": "In our tests of r²SCAN on semiconductors and insulators without moments, the bulk modulus was typically 6% from the measured one (167 crystals), and the shear modulus 4%, mostly too high (57)."}, "notes": ["The constants are the independent ones, in Voigt's notation, with x along a and y in the plane of a and b.", "The first three moduli are a polycrystal's, as Hill's means of Reuss's and Voigt's bounds, and they give the sound speeds and the Debye temperature. The hydrostatic bulk modulus is a single crystal's, in the limit of zero pressure. The minimum conductivity is Cahill's estimate of what vibrations alone would carry in the same solid fully disordered, at high temperature, and isn't the crystal's.", "An elastically stable crystal can still have unstable vibrations.", "The values leave out spin–orbit coupling.", "The remaining notes are on the crystal's structure and ground state.", "In our tests on compounds of Rh, Ir, Pd, Pt or Au with oxygen or a halogen, the gap in r²SCAN was typically 30 to 50% narrower than HSE06's, which may itself be too wide."], "caution": "Some of these results are doubtful; see the notes after them.", "values": {"bulk_modulus_GPa": 165, "shear_modulus_GPa": 44.1, "young_modulus_GPa": 121, "poisson_ratio": 0.38, "elastically_stable": true, "elastic_constants_GPa": {"C11": 223, "C12": 98.9, "C13": 112, "C22": 243, "C23": 186, "C33": 298, "C44": 105, "C55": 28.6, "C66": 22.1, "C15": 12.9, "C25": 2.6, "C35": 38.0, "C46": -11.9}, "density_g_per_cm3": 9.32, "hydrostatic_bulk_modulus_GPa": 156, "bulk_modulus_bounds_GPa": [156, 173], "shear_modulus_bounds_GPa": [32.6, 55.5], "universal_anisotropy_index": 3.6, "bulk_over_shear_modulus": 3.73, "young_moduli_along_x_y_z_GPa": [173, 104, 107], "linear_compressibilities_along_x_y_z_per_TPa": [3.16, 1.61, 1.64], "longitudinal_sound_speed_km_per_s": 4.89, "transverse_sound_speed_km_per_s": 2.17, "mean_sound_speed_km_per_s": 2.45, "debye_temperature_K": 306, "minimum_lattice_thermal_conductivity_W_per_m_K": 0.9}, "structure": {"cell": {"a": 10.749, "b": 5.36, "c": 5.025, "beta": 109.89}, "sites": [["La", "4i", 0.2314, 0, 0.7198], ["Pt", "2a", 0, 0, 0], ["Pt", "2d", 0, 0.5, 0.5], ["O", "4i", 0.3107, 0, 0.2221], ["O", "8j", 0.0835, 0.2471, 0.3115]], "relaxed_in": "r²SCAN", "starting_structure": "a calculated one from the Alexandria database"}, "ground_state": {"method": "r²SCAN", "program": "dft", "energy_above_hull_meV_per_atom": 52, "magnetic_order": "none"}, "notes_on_the_results": {"notes": ["The crystal is so anisotropic that its polycrystal's shear modulus, and what follows from that, is only a rough guide."]}, "run_times": {"this_property": ["r²SCAN relaxation in a fixed cell for the elastic constants, 9 runs (10 atoms, 147 k-points): from 6 s (4 steps) to 23 s (5 steps) on 16 vCPUs, summing to 1.7 min."]}}